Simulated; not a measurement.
{"formula": "IrCuGa3", "space_group": "C2/m", "property": "relaxed structure and formation energy", "method": {"name": "r²SCAN", "program": "dft", "known_error": "On alloys and other crystals with few anions or none in our tests, it missed measured formation enthalpies by 0.05 eV per atom and volumes by 1.5% on average. Its competing phases and elements may have used any of our builds. Put on one zero, their energies agreed within 0.13 meV per atom in nine of ten, but about one magnetic run in fifty ended in another state."}, "notes": ["A learned potential took the relaxation's first steps, and DFT finished it. No distortion of lower symmetry was looked for, except any that an order of spins or orbitals brings, so the crystal may be unstable against one.", "The values with spin–orbit coupling rest on a further run, with no atom moved. All the others leave it out.", "The hull is built from a list of measured and predicted phases of these elements, in the same method. Most of those were relaxed by a learned potential and then loosely by DFT, which in a few left the potential's cell as it was.", "In our tests the cohesive energies of 22 transition metals missed by 0.4 eV per atom on average, and a compound carries its elements' errors in proportion.", "The states at the Fermi level are averaged over about 0.1 eV.", "A label such as Ga1 counts that element's sites, in the structure's order.", "The formation energy is relative to fcc Ir, fcc Cu and α-Ga.", "Our list of phases has no other structure of this formula, so none was compared."], "values": {"formation_energy_eV_per_atom": -0.3, "energy_above_hull_meV_per_atom": 58, "cohesive_energy_eV_per_atom": 4.21, "band_gap_eV": 0.0, "states_at_fermi_level_per_eV_per_atom": 0.24, "unenhanced_sommerfeld_coefficient_mJ_per_K2_per_mol_of_atoms": 0.57, "density_g_per_cm3": 10.01, "volume_Å3_per_atom": 15.42, "magnetic_order": "none", "formation_energy_with_spin_orbit_eV_per_atom": -0.292, "band_gap_with_spin_orbit_eV": 0.0, "states_at_fermi_level_with_spin_orbit_per_eV_per_atom": 0.24, "dimensions_of_bonding": 3, "is_polar": false, "nearest_neighbours_Å": {"Ir–Ga": 2.47, "Cu–Ga": 2.5}, "neighbours": {"Ir": "8 Ga at 2.47 to 2.64 Å, 1 Cu at 2.77 Å and 2 Ir at 2.92 Å", "Cu": "8 Ga at 2.50 to 2.72 Å, 1 Ir at 2.77 Å and 2 Cu at 2.82 Å", "Ga1": "2 Ir at 2.47 and 2.60 Å, 3 Cu (1 at 2.50 and 2 at 2.67 Å) and 6 Ga at 2.73 to 3.05 Å", "Ga2": "3 Ir (2 at 2.51 and 1 at 2.58 Å), 3 Cu (1 at 2.51 and 2 at 2.56 Å) and 6 Ga at 2.89 to 3.15 Å", "Ga3": "2 Cu at 2.50 and 2.72 Å, 3 Ir at 2.64 Å and 6 Ga at 2.78 to 3.15 Å"}, "lowest_mixture_of_other_formulas": [{"formula": "Ir4Ga9", "space_group": "I4_1/acd", "share_of_atoms": 0.65, "formation_energy_eV_per_atom": -0.486, "structure_is_by_analogy": true}, {"formula": "Cu10Ga7", "space_group": "C2/m", "share_of_atoms": 0.283, "formation_energy_eV_per_atom": -0.121, "structure_is_by_analogy": true}, {"formula": "CuGa", "space_group": "C2/m", "share_of_atoms": 0.067, "formation_energy_eV_per_atom": -0.116, "structure_is_from": "our own calculations"}], "energy_above_that_mixture_meV_per_atom": 58}, "structure": {"cell": {"a": 12.254, "b": 4.238, "c": 7.201, "beta": 124.46}, "sites": [["Ir", "4i", 0.1727, 0, 0.3374], ["Cu", "4i", 0.3191, 0, 0.1527], ["Ga", "4i", 0.0718, 0, 0.9083], ["Ga", "4i", 0.2602, 0, 0.7581], ["Ga", "4i", 0.4337, 0, 0.6052]], "relaxed_in": "r²SCAN", "before_relaxation": {"source": "a calculated one from the Alexandria database", "space_group": "C2/m", "cell": {"a": 12.413, "b": 4.305, "c": 7.302, "beta": 124.57}, "sites": [["Ir", "4i", 0.1738, 0, 0.3379], ["Cu", "4i", 0.3194, 0, 0.1522], ["Ga", "4i", 0.0712, 0, 0.9085], ["Ga", "4i", 0.2606, 0, 0.7581], ["Ga", "4i", 0.4332, 0, 0.6067]]}}, "notes_on_the_results": {"notes": ["No lower state came from starting with parallel spins."]}, "run_times": {"relaxation_and_ground_state": ["The learned potential PET-MAD, first guess at the structure, which DFT may not use (10 atoms): 16 s on 4 vCPUs (AMD EPYC).", "r²SCAN single point, 2 runs (10 atoms): 17 s (72 k-points, spin-polarised) and 17 s (240 k-points, light settings) on 4 vCPUs (AMD EPYC).", "r²SCAN single point, 3 runs (10 atoms): from 9 s to 10 s (both of those: 240 k-points, spin-polarised, light settings) on 16 vCPUs (AMD EPYC), summing to 29 s.", "r²SCAN relaxation, 2 runs (10 atoms): 15 s (270 k-points, 5 steps) and 20 s (576 k-points, 4 steps) on 16 vCPUs (AMD EPYC).", "r²SCAN single point with band energies (10 atoms, 288 k-points, bands at 418 k-points): 22 s on 16 vCPUs (AMD EPYC).", "r²SCAN single point with density of states (10 atoms, 135 k-points, 1,080-point k-mesh for the density of states): 15 s on 16 vCPUs (AMD EPYC).", "r²SCAN+SOC single point with density of states (10 atoms, 135 k-points, 1,080-point k-mesh for the density of states): 46 s on 16 vCPUs (AMD EPYC).", "Together these used 43 vCPU-minutes."]}}